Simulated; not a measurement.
{"formula": "Eu2TiSbO7", "space_group": "Ima2", "property": "Bader charges", "method": {"name": "r²SCAN, with Bader's analysis of the density", "program": "our DFT code", "known_error": "In our tests on over 100 crystals, our DFT code's and VASP's mean charges of an element differed by 0.01 e in the median, and by about 0.3 e at most, in perchlorates, where our DFT code's match a calculation with all the electrons."}, "notes": ["Sites are numbered by element in the order of the structure's list, and are given only where an element's atoms differ by 0.05 e or more.", "A Bader charge is not an oxidation state: in a salt it's usually smaller, and in an alloy it also counts how the atoms share the space.", "Our own script averages the atoms' charges, and gives any maximum of the density on a bond between two like atoms of a non-metal or metalloid to those atoms.", "Electrons between the atoms, as in an electride, count as an atom's unless the density has a maximum there.", "The values leave out spin–orbit coupling.", "The remaining notes are on the crystal's structure and ground state.", "r²SCAN can make the volume of a compound of divalent Eu 5% too small. It also binds trivalent Eu too weakly, by about 0.6 eV for each Eu atom beyond its usual error, in our test against measurement.", "r²SCAN can choose the wrong magnetic order in a metal."], "caution": "The crystal's structure or ground state is in some doubt; see the notes after the results.", "values": {"mean_charges_e": {"Eu": 1.88, "Ti": 2.37, "Sb": 3.08, "O": -1.31}, "charges_of_unlike_sites_e": {"O1": -1.34, "O2": -1.38, "O3": -1.23, "O4": -1.31, "O5": -1.31}, "mean_basin_volumes_Å3": {"Eu": 15.9, "Ti": 7.0, "Sb": 9.0, "O": 13.4}}, "structure": {"cell": {"a": 7.37, "b": 10.399, "c": 7.38}, "sites": [["Eu", "4a", 0, 0, 0], ["Eu", "4b", 0.25, 0.2496, 0.2515], ["Ti", "4b", 0.25, 0.7448, 0.7341], ["Sb", "4a", 0, 0, 0.5016], ["O", "4b", 0.25, 0.0758, 0.5014], ["O", "4b", 0.25, 0.1252, 0.001], ["O", "4b", 0.25, 0.6816, 0.5045], ["O", "8c", 0.0526, 0.6244, 0.805], ["O", "8c", 0.0534, 0.625, 0.1973]], "relaxed_in": "r²SCAN", "starting_structure": "a guess, made by putting other elements into another crystal's structure, and relaxing or resizing it with learned potentials"}, "ground_state": {"method": "r²SCAN", "program": "our DFT code", "energy_above_hull_meV_per_atom": 0, "magnetic_order": "ferromagnetic"}, "notes_on_the_results": {"notes": ["The remaining notes are on the crystal's structure and ground state.", "Its Eu has a moment of about 6 μB, which marks it as trivalent, or nearly so. The real trivalent ion has no moment in its ground state, since its orbital moment, which is left out here, cancels its spin. r²SCAN also puts its one empty majority-spin 4f level at or just above the Fermi level, which closes any real gap or makes it far too narrow.", "The ground state's Fermi level lies about 0.1 eV above a gap of about 0.3 eV, with 2 electrons between them for every 22 atoms. r²SCAN puts europium's filled 4f states too high, which often closes a gap, and then makes its magnetic order unreliable. In that functional the crystal's electrons nearly fill whole bands, so the real one may well be a semiconductor."]}, "run_times": {"this_property": ["Our DFT code, r²SCAN single point with Bader charges (22 atoms, 384 k-points, spin-polarised): 21 min on 16 vCPUs (Intel Xeon)."]}}